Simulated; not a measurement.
{"formula": "TmIrSn", "space_group": "P-62m", "property": "Mössbauer parameters", "of": {"nucleus": "193Ir"}, "method": {"name": "r²SCAN", "program": "our DFT code", "known_error": "These runs use's own PAW data, which differ from the ground state's."}, "notes": ["Spin–orbit coupling is left out, which can move the gradients at and beside Ir and Sn. In our tests it moved some heavy elements' by next to nothing, and Bi's in Bi₂Se₃ by over half.", "The remaining notes are on the crystal's structure and ground state.", "Tm is calculated as trivalent, with its 4f electrons held in the core, so their moment and levels are left out. Its PAW file is pslibrary's, regenerated with an added f projector that was set by agreement with VASP.", "The ground state's values with spin–orbit coupling are our DFT code's without it, plus the changes that VASP finds in r²SCAN, since our DFT code can't add it with our PAW files that hold 4f electrons in the core."], "caution": "The crystal's structure or ground state is in some doubt; see the notes after the results.", "structure": {"cell": {"a": 7.446, "c": 3.827}, "sites": [["Tm", "3f", 0.4037, 0, 0], ["Ir", "1a", 0, 0, 0], ["Ir", "2d", "1/3", "2/3", 0.5], ["Sn", "3g", 0.737, 0, 0.5]], "relaxed_in": "r²SCAN", "starting_structure": "a calculated one from the Materials Project"}, "values": {"sites": {"Ir1": {"isomer_shift_mm_per_s": 0.3, "quadrupole_splitting_mm_per_s": 2.85, "Vzz_1e21_V_per_m2": 18.5, "asymmetry": 0, "Vzz_axis": "along c"}, "Ir2": {"isomer_shift_mm_per_s": 0.87, "quadrupole_splitting_mm_per_s": 6.36, "Vzz_1e21_V_per_m2": 41.2, "asymmetry": 0, "Vzz_axis": "along c"}}, "mean_isomer_shift_mm_per_s": 0.68}, "ground_state": {"method": "r²SCAN", "program": "our DFT code", "energy_above_hull_meV_per_atom": 0, "magnetic_order_without_4f_moments": "none"}, "notes_on_the_results": {"notes": ["The parameters are for atoms at rest. Velocities are for the γ ray of 73 keV. The splitting has the sign of eQVzz, for the ground level's tabulated quadrupole moment Q of +751 mb (Stone, IAEA, INDC(NDS)-0833, 2021). A site's number counts its element's sites in the structure's order.", "By Löwdin's projections in our DFT code, Ir1's d orbitals hold 8.18 electrons, and dxy + dx²−y² − (dxz + dyz)/2 − dz² is +0.07, with z along the axis of Vzz; Ir2's d orbitals hold 8.19 electrons, and dxy + dx²−y² − (dxz + dyz)/2 − dz² is −0.05, with z along the axis of Vzz. These counts move charge from anions to cations, so they compare only between sites with like neighbours, and to about 0.03 electron. A positive imbalance makes Vzz more positive, but uneven p orbitals, which aren't counted, often outweigh it.", "The isomer shift is against Ir metal, from the density at the nucleus by a straight line that is fitted to the measured shifts of 7 sites. So few sites make the known error itself unsure, and five of them are complex ions, which we calculated in salts of our own choice. Any hyperfine field from the 4f moments of Tm is left out.", "The remaining notes are on the crystal's structure and ground state.", "Learned potentials relaxed some other structures of this formula and put them higher, and DFT didn't calculate them, so one may still be lower."]}, "run_times": {"this_property": ["Our DFT code, r²SCAN single point with electric field gradients (9 atoms, 2,541 k-points): 73 s on 4 vCPUs (Intel Xeon).", "Our DFT code, r²SCAN single point with electric field gradients on a coarser k-mesh as a check (9 atoms, 1,377 k-points): 2.1 min on 4 vCPUs (Intel Xeon).", "Our DFT code, r²SCAN single point (9 atoms, 637 k-points): 34 s on 4 vCPUs (AMD EPYC).", "Together these used 16 vCPU-minutes."]}}